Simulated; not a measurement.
{"formula": "Sc2PdAl3", "space_group": "R-3m", "property": "orbital make-up of the electronic states", "method": {"name": "r²SCAN, with Löwdin's projections of the states", "program": "our DFT code", "known_error": "In our tests on 61 crystals, our DFT code and VASP agreed within 0.05 eV on a centre and 1 point on a share nine times in ten, but another choice of orbitals often changes a share by 10 to 60% of itself, and typically moves a centre by 0.1 eV, or by 0.3 for an early metal's d and 0.7 for a metal's p."}, "notes": ["Our DFT code projects the states on free atoms' orbitals, made orthogonal by Löwdin's method, and our own script averages over energy, so counts and shares are approximate.", "A shell's centre is the mean energy of the middle 80% of its filled states, over all its element's atoms, and its marks are the means around their 10% and 90% points. Its count includes its share of the bonds, so a formally empty shell has one too.", "Energies are from the Fermi level, and states are counted down to −12 eV, or −17 for Sc 3d and Al 3p. A shell may have gaps between its marks, so its centre is a mean and needn't be a level. Weight in a distant band can pull a mark far out, and the centre too.", "Densities of states are of both spins, and are converged to about 5%, except beside narrow peaks and in dips. Those at the Fermi level are averaged over about 0.1 eV, so beside a steep edge they take in its tail.", "The rest of the states lies in shells that aren't named, such as most elements' outer s, or in no orbital, as between the atoms. Most metals' empty p shells aren't projected on, so their neighbours' counts and shares take in part of that weight.", "The d shell of Sc is wide enough to take in part of the neighbours' states, so its weight in the filled states and at the Fermi level can be too high."], "values": {"filled_shells": {"Sc 3d": {"electrons_per_atom": 1.8, "centre_eV": -1.59, "lower_mark_eV": -4.8, "upper_mark_eV": -0.2}, "Pd 4d": {"electrons_per_atom": 9.3, "centre_eV": -3.94, "lower_mark_eV": -5.1, "upper_mark_eV": -2.3}, "Al 3p": {"electrons_per_atom": 2.5, "centre_eV": -3.2, "lower_mark_eV": -7.0, "upper_mark_eV": -0.7}}, "states_at_the_fermi_level_per_eV_per_atom": 0.63, "mean_states_per_eV_per_atom_in_ranges_from_the_fermi_level": {"−1.5 to 0 eV": 0.54, "−0.3 to 0 eV": 0.56, "0 to 0.3 eV": 0.86, "0 to 1.5 eV": 0.62}, "shares_at_the_fermi_level_percent": {"Sc 3d": 58, "Al 3p": 22, "Pd 4d": 6, "the rest": 15}, "states_at_the_fermi_level_per_eV_per_atom_of_its_element": {"Sc 3d": 1.1, "Pd 4d": 0.22, "Al 3p": 0.27}}, "structure": {"cell": {"a": 5.351, "c": 12.672}, "sites": [["Sc", "6c", 0, 0, 0.3752], ["Pd", "3a", 0, 0, 0], ["Al", "9d", 0.5, 0, 0.5]], "relaxed_in": "r²SCAN", "starting_structure": "a calculated one from the Alexandria database"}, "ground_state": {"method": "r²SCAN", "program": "our DFT code", "energy_above_hull_meV_per_atom": 0, "magnetic_order": "none"}, "notes_on_the_results": {"notes": ["Within 1.5 eV of the Fermi level the density of states, per eV and atom and averaged over about 0.1 eV, is highest (0.95) at +0.25 eV. It stays above half of that from −2.18 to +1.08 eV, which reaches beyond those 1.5 eV. Within 1.5 eV of the Fermi level it is lowest (0.22) at +1.25 eV."]}, "run_times": {"this_property": ["Our DFT code, r²SCAN single point with density of states (6 atoms, 8×8×8 k-mesh, 15×15×15 k-mesh for the density of states): 8 s on 16 vCPUs (AMD EPYC)."]}}